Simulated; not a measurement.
{"series": "Reduction of V(V) with 2 × L, at a net charge of −1, to V(IV), with no proton", "what_changes": "the ligand L", "about": "These values are gathered from the members' own records, and the series may have further members that aren't given here. A pair of members is compared in the methods that have both. The methods disagree on it if two put it in opposite orders, each by more than any stated margin, and it's otherwise too close to tell if one is within that margin. Signs are counted likewise. A percentage is null where the mean size is within the margin. Agreement between methods doesn't show that they're right.", "quantities": [{"quantity": "standard potential against the hydrogen electrode, in V, with 12 outer waters", "methods_and_checks": ["Single points in def2-TZVPD and SMD water, with any CCSD(T) in a local approximation (DLPNO) and near its basis limit, on B3LYP-D4's structures and vibrations of the lowest forms that a learned potential proposed, at 25 °C. Any CCSD(T) has ωB97M-V's outer waters. All methods share their arrangements, which scatter by about 6 kJ/mol a solute, so small differences between members may be chance. Against 76 potentials that were measured, or follow from measured constants, ωB97M-V's values with 12 outer waters were 0.20 V off on average (34% of their mean size), with a mean error of +0.12. The other methods' average misses were: PBE0-D3(BJ) 0.19, r²SCAN-D4 0.31, CCSD(T) 0.08 (on 12). Between like-charged cases that differ only in the ion or the ligand, the 104 changes were off by 35% of their measured mean size, and 96% of the 83 of 0.2 V or more had the right sign. Within one oxidation state, the 46 changes were off by 14% of their measured mean size, and 100% of the 35 of 0.2 V or more had the right sign. The check of ωB97M-V, whose marks were 0.3 V, 50% and 85%, was passed."], "members": [{"member": "chloride", "note": "[VO₂Cl₂]⁻ + H₂O + e⁻ ⇌ [VOCl₂(OH)₂]²⁻.", "ωB97M-V": 0.78, "PBE0-D3(BJ)": 0.56, "r²SCAN-D4": 0.13}, {"member": "fluoride", "note": "[VO₂F₂]⁻ + H₂O + e⁻ ⇌ [VOF₂(OH)₂]²⁻.", "ωB97M-V": 0.59, "PBE0-D3(BJ)": 0.41, "r²SCAN-D4": -0.02}], "agreement": {"margin": 0.05, "all methods": {"on_each_member's_sign": {"agree": 1, "disagree": 0, "too_close_to_tell": 1}, "on_each_pair's_order": {"agree": 1, "disagree": 0}}, "PBE0-D3(BJ) against ωB97M-V": {"on_each_member's_sign": {"agree": 2, "disagree": 0}, "on_each_pair's_order": {"agree": 1, "disagree": 0}, "mean_difference": -0.2, "mean_absolute_difference_as_percent_of_the_mean_size": 29.2, "mean_absolute_difference_in_changes_between_members_as_percent_of_their_mean_size": 21.1}, "r²SCAN-D4 against ωB97M-V": {"on_each_member's_sign": {"agree": 1, "disagree": 0, "too_close_to_tell": 1}, "on_each_pair's_order": {"agree": 1, "disagree": 0}, "mean_difference": -0.63, "mean_absolute_difference_as_percent_of_the_mean_size": 92.0, "mean_absolute_difference_in_changes_between_members_as_percent_of_their_mean_size": 21.1}}}, {"quantity": "standard potential against the hydrogen electrode, in V, with no outer waters", "methods_and_checks": ["Single points in def2-TZVPD and SMD water, with any CCSD(T) in a local approximation (DLPNO) and near its basis limit, on B3LYP-D4's structures and vibrations of the lowest forms that a learned potential proposed, at 25 °C. Each species' form was chosen by ωB97M-V, allowing for outer waters, and so needn't be its lowest without them, or in another method. Against 76 potentials that were measured, or follow from measured constants, ωB97M-V's values with no outer waters were 0.47 V off on average (83% of their mean size), with a mean error of +0.43. The other methods' average misses were: PBE0-D3(BJ) 0.36, r²SCAN-D4 0.27, LC-ωPBE-D3(BJ) 0.44, CCSD(T) 0.29 (on 12). Between like-charged cases that differ only in the ion or the ligand, the 104 changes were off by 29% of their measured mean size, and 99% of the 83 of 0.2 V or more had the right sign. Within one oxidation state, the 46 changes were off by 18% of their measured mean size, and 100% of the 35 of 0.2 V or more had the right sign. The check of ωB97M-V, whose marks were 0.3 V, 50% and 85%, was missed."], "members": [{"member": "chloride", "note": "[VO₂Cl₂]⁻ + H₂O + e⁻ ⇌ [VOCl₂(OH)₂]²⁻.", "ωB97M-V": 0.36, "PBE0-D3(BJ)": 0.0, "r²SCAN-D4": -0.4, "LC-ωPBE-D3(BJ)": 0.14}, {"member": "fluoride", "note": "[VO₂F₂]⁻ + H₂O + e⁻ ⇌ [VOF₂(OH)₂]²⁻.", "ωB97M-V": 0.02, "PBE0-D3(BJ)": -0.34, "r²SCAN-D4": -0.73, "LC-ωPBE-D3(BJ)": -0.22}], "agreement": {"margin": 0.05, "all methods": {"on_each_member's_sign": {"agree": 0, "disagree": 1, "too_close_to_tell": 1}, "on_each_pair's_order": {"agree": 1, "disagree": 0}}, "PBE0-D3(BJ) against ωB97M-V": {"on_each_member's_sign": {"agree": 0, "disagree": 0, "too_close_to_tell": 2}, "on_each_pair's_order": {"agree": 1, "disagree": 0}, "mean_difference": -0.36, "mean_absolute_difference_as_percent_of_the_mean_size": 189.5, "mean_absolute_difference_in_changes_between_members_as_percent_of_their_mean_size": 0.0}, "r²SCAN-D4 against ωB97M-V": {"on_each_member's_sign": {"agree": 0, "disagree": 1, "too_close_to_tell": 1}, "on_each_pair's_order": {"agree": 1, "disagree": 0}, "mean_difference": -0.755, "mean_absolute_difference_as_percent_of_the_mean_size": 397.4, "mean_absolute_difference_in_changes_between_members_as_percent_of_their_mean_size": 2.9}, "LC-ωPBE-D3(BJ) against ωB97M-V": {"on_each_member's_sign": {"agree": 1, "disagree": 0, "too_close_to_tell": 1}, "on_each_pair's_order": {"agree": 1, "disagree": 0}, "mean_difference": -0.23, "mean_absolute_difference_as_percent_of_the_mean_size": 121.1, "mean_absolute_difference_in_changes_between_members_as_percent_of_their_mean_size": 5.9}}}]}